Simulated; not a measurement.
{"material": "A free film of wurtzite (P6₃mc) ZnO with (0001) faces, 6 layers of cations thick, in a 2×2 cell, at its crystal's own lattice, with 1 × (F⁻ added on the polarisation's positive face and H⁺ added on its negative one) in the cell", "series": ["A free film of a compound in the phase wurtzite (P6₃mc) with (0001) faces, 6 layers of cations thick, in a 2×2 cell, at its crystal's own lattice, with 1 × (F⁻ added on the polarisation's positive face and H⁺ added on its negative one) in the cell. What changes is the compound.", "A free film of wurtzite (P6₃mc) ZnO with (0001) faces, 6 layers of cations thick, in a 2×2 cell, at its crystal's own lattice. What changes is what cancels the polarisation's bound charge.", "A free film of wurtzite (P6₃mc) ZnO with (0001) faces, 6 layers of cations thick, in a 2×2 cell, at its crystal's own lattice, with n × (F⁻ added on the polarisation's positive face and H⁺ added on its negative one) in the cell. What changes is the number n."], "method": "Plane-wave PAW DFT in VASP 6.6.1, with static nuclei and a 600 eV cutoff, on a neutral periodic film of Zn24O24FH with 14 Å of vacuum and a dipole correction. It was cut from the crystal's r²SCAN+rVV10 structure (indexed on a cell of 3.231, 3.231 and 5.200 Å at 90.0°, 90.0° and 120.0°), with a face of 6.461 × 6.461 Å at 60.0°. Energies are on a 3×3 k-mesh. There is no vibrational energy, substrate or electrode. The learned potential PET-MAD, with an electrostatic term of ours, relaxed 738 arrangements of a face on 1 cut of the crystal, with the inside held, and then 29 whole films. With its steps, r²SCAN+rVV10 relaxed 3 structures, and this is the lowest that keeps the phase. The others ended +0.00 and +0.02 eV from it. No larger cell was searched, and no other phase unless the film fell into it. Its cations were cut only as they can be in the face's smallest cell. Every atom was free, with no symmetry. The other functionals' values are single points on that structure and on its crystal's. By our own marks, a film keeps its phase if at most a twentieth of its middle layers' bonds break, as few are new, and as vectors they lie within 0.28 Å of the crystal's on average. A bond that moves by over 1.2 Å counts as broken.", "known_errors": ["We have no measured energy for this sort of ending.", "The crystals' ionisation energies in HSE06, one-shot or self-consistent, against 9 from photoemission on oxides and GaN: 7% off on average (our mark is 10%), and 3 are too large in size; the changes between them are 71% off (mark 50%), and 24 of 27 go the right way. This missed our marks.", "A search with twice the effort, from another seed, found a lower form, by over 0.02 J/m², in 3 of 34 films with an ending or moved ions that keep their phase. The largest gain was 0.09 J/m², or 8% of their mean surface energy.", "The records give the forms so found, but a film with no such start may have missed as much.", "With hydrogen on the faces, the levels depend on which of several nearly tied arrangements is lowest. In 33 of our first 94 watered films with several forms, those within 0.1 eV of each other differed by over 0.5 eV in the vacuum's step, and by up to 1.9 eV, or 30% of an ionisation energy.", "In PBEsol, Quantum ESPRESSO's energies for each area differ from VASP's by 1.1% on average, in 82 of our bare films.", "On average over the 27 of our bare ZnO films that had both, one-shot HSE06 differs from self-consistent HSE06 by 0.4% in the energy for each area, +0.32 eV (+5.0%) in the ionisation energy and +0.09 eV (+3.4%) in the gap."], "doubts": ["Some of these results are doubtful; see the notes after them."], "thickness_at_the_crystal's_density_nm": 1.56, "r²SCAN+rVV10_phase": "Of the 48 bonds that its middle has as cut, it has broken 0, and it has made 0 new. As vectors they lie 0.16 Å from the crystal's. The coordination there is 3.8. So it keeps its phase.", "energies": {"about": "The film's energy over that of its crystal and the gases, for the area of its two faces, so it's their mean. The cell takes up 1 HF, as free molecules at 0 K.", "excess_energy_J_per_m2": {"r²SCAN+rVV10": 1.099, "r²SCAN": 0.958, "PBEsol": 0.866, "LDA": 0.882, "spread_as_percent_of_the_main_value": 21}, "the_compound's_usual_phase": "wurtzite (P6₃mc)", "the_film's_energy_over_that_phase's_crystal_and_the_gases_meV_per_cation": {"r²SCAN+rVV10": 206.6, "r²SCAN": 180.2, "PBEsol": 162.9, "LDA": 165.9}, "energy_of_the_change_from_the_bare_film_eV": {"for": "each pair of charges", "r²SCAN+rVV10": -4.03, "r²SCAN": -4.03, "PBEsol": -3.565, "LDA": -3.522, "methods_agree_on_the_sign": "yes"}}, "r²SCAN+rVV10_stress": {"about": "The film's stress beyond its crystal's, as the mean of its two faces. It's positive where a face would shrink, and x is along the cell's first axis.", "excess_stress_N_per_m": {"xx": -3.83, "yy": -3.83, "xy": 0.0}}, "r²SCAN+rVV10_polarisation": {"the_crystal's_bound_charge_by_formal_charges": "1.92 e on each face of the cell (85 μC/cm²), positive on the top", "opposite_charge_of_the_moved_ions_e": 1, "cations'_mean_shift_against_the_anions_along_x_y_and_the_normal_A": {"in_the_crystal": [0.0, 0.0, 0.624], "in_the_film's_middle": [0.0, 0.0, 0.462]}, "about_that_shift": "The film's is the crystal's, plus the mean change in each middle cation's offset from the centre of the 5 anions that are its nearest in the unstrained crystal.", "that_shift_in_the_middle_along_the_crystal's_as_percent_of_it": 74}, "levels_eV": {"the_top's_vacuum_over_the_bottom's": {"r²SCAN+rVV10": -2.43, "r²SCAN": -2.48, "PBEsol": -2.05, "LDA": -2.05}, "a_triplet's_energy_over_this_state_in_r²SCAN+rVV10": "about 2.0. "}, "r²SCAN+rVV10_structure": {"about": "Coordinations are Hoppe's effective ones, with their weighted bond lengths. An anion's charge is Bader's, with its hydrogens'. A face's anions are those down to 1.2 Å under its outer layer of cations.", "space_group_within_0.05_A": "P3m1", "its_cut_leaves_two_like_faces": false, "the_crystal": {"coordination": 4.0, "bond_A": 1.969, "bader_charge_e": 1.27, "anions": ["8 O on 4 cations at 1.97 Å, -1.27 e"]}, "layers_of_cations_from_the_top": {"coordination": [3.5, 3.8, 3.8, 3.8, 3.8, 3.7], "bond_A": [1.949, 1.951, 1.948, 1.948, 1.948, 1.928], "bader_charge_e": [1.27, 1.26, 1.27, 1.27, 1.27, 1.29]}, "spacings_between_them_A": [2.503, 2.54, 2.546, 2.548, 2.552], "their_changes_from_the_crystal's_percent": [-3.7, -2.3, -2.1, -2.0, -1.8], "each_face's_anions_and_any_foreign_ones_inside": {"top": ["1 F on 3 cations at 2.18 Å, -0.79 e", "4 O on 4 cations at 1.97 Å, -1.26 e"], "bottom": ["3 O on 3 cations at 1.87 Å, -1.23 e", "1 OH on 3 cations at 2.03 Å, -0.63 e"]}, "cell_A": [[6.461, 0.0, 0.0], [3.231, 5.596, 0.0], [0.0, 0.0, 29.6]], "fractional_positions": {"F": "0.0001 0.0010 0.7642", "Zn": "0.8419 0.3166 0.7211; 0.3157 0.8428 0.7210; 0.8420 0.8428 0.7210; 0.3331 0.3339 0.7011; 0.6665 0.6672 0.6391; 0.1625 0.6753 0.6290; 0.6746 0.1632 0.6290; 0.1625 0.1632 0.6289; 0.3332 0.3339 0.5457; 0.8300 0.8306 0.5457; 0.8300 0.3403 0.5456; 0.3397 0.8306 0.5456; 0.6691 0.1658 0.4606; 0.1654 0.6695 0.4606; 0.1654 0.1658 0.4606; 0.6667 0.6670 0.4568; 0.3334 0.3336 0.3766; 0.3322 0.8342 0.3726; 0.8340 0.3325 0.3726; 0.8340 0.8342 0.3726; 0.6820 0.1594 0.2877; 0.1591 0.1593 0.2877; 0.1591 0.6823 0.2877; 0.6667 0.6671 0.2863", "O": "0.6665 0.6674 0.7137; 0.1662 0.6680 0.6992; 0.6672 0.1670 0.6992; 0.1661 0.1669 0.6991; 0.3332 0.3339 0.6174; 0.8278 0.8285 0.6158; 0.3440 0.8285 0.6158; 0.8278 0.3447 0.6158; 0.1659 0.6685 0.5312; 0.6679 0.1665 0.5312; 0.1659 0.1665 0.5312; 0.6666 0.6671 0.5269; 0.3333 0.3337 0.4459; 0.3303 0.8352 0.4434; 0.8348 0.3307 0.4434; 0.8348 0.8352 0.4434; 0.6667 0.6670 0.3597; 0.6615 0.1696 0.3574; 0.1693 0.1695 0.3574; 0.1694 0.6617 0.3574; 0.8318 0.3367 0.2748; 0.8319 0.8322 0.2748; 0.3364 0.8322 0.2748; 0.3333 0.3337 0.2684", "H": "0.3334 0.3336 0.2358"}}, "notes_on_the_results": {"doubts": ["The gap of the film is closed in r²SCAN+rVV10, so electrons may have moved between its faces or into empty states. Its k-mesh is then too coarse, so its energies and the vacuum's step are unsure, and no band edge is given.", "By formal charges, the crystal's polarisation and any moved ions leave over 11 μC/cm² on each face. So its energy and stress include those of the field and the changed polarisation throughout it, and aren't its faces' own.", "The bare film that its change counts from is only metastable, 0.14 J/m² over one that has left the phase, in r²SCAN+rVV10."]}, "run_times": ["a crystal's r²SCAN+rVV10 relaxation in VASP, with steps from PET-MAD, 4 runs (2 to 4 atoms): 198 to 322 s each on 8 vCPUs (AMD EPYC).", "a search of the faces with the learned potential PET-MAD, 5 runs (12 to 50 atoms): 183 to 314 s each on 16 vCPUs (AMD EPYC, Intel Xeon).", "a film's r²SCAN+rVV10 relaxation in VASP, with steps from PET-MAD, 11 runs (50 atoms): 1,599 to 5,612 s each on 16 vCPUs (AMD EPYC, Intel Xeon).", "relaxations with the learned potential PET-MAD, 2 runs (12 to 50 atoms): 21 to 30 s each on 8 vCPUs (AMD EPYC, Intel Xeon).", "a film's single points in VASP, in r²SCAN+rVV10, r²SCAN, PBEsol and the LDA, with Bader's charges by critic2 (50 atoms): 3,516 s on 16 vCPUs (AMD EPYC).", "a film's r²SCAN+rVV10 single point in VASP, as a triplet (50 atoms): 1,852 s on 16 vCPUs (AMD EPYC).", "a crystal's single points in VASP, in r²SCAN+rVV10, r²SCAN, PBEsol and the LDA, with Bader's charges by critic2 (16 atoms): 358 s on 16 vCPUs (Intel Xeon).", "a crystal's single points in VASP, in r²SCAN+rVV10, r²SCAN, PBEsol and the LDA, with Bader's charges by critic2, 2 runs (4 atoms): 164 to 258 s each on 8 vCPUs (AMD EPYC).", "a film's r²SCAN+rVV10 relaxation in VASP, with steps from PET-MAD, 10 runs (12 atoms): 324 to 2,549 s each on 8 vCPUs (AMD EPYC, Intel Xeon).", "a film's single points in VASP, in r²SCAN+rVV10, r²SCAN, PBEsol and the LDA, with Bader's charges by critic2 (12 atoms): 905 s on 8 vCPUs (AMD EPYC).", "a film's r²SCAN+rVV10 single point in VASP, as a triplet (12 atoms): 965 s on 8 vCPUs (AMD EPYC).", "a crystal's r²SCAN+rVV10 relaxation in VASP, with steps from PET-MAD (8 atoms): 727 s on 16 vCPUs (AMD EPYC).", "a molecule's r²SCAN+rVV10 relaxation in VASP, and its single points in the other functionals (2 atoms): 496 s on 16 vCPUs (AMD EPYC).", "a crystal's one-shot HSE06 single point in VASP, after one in r²SCAN+rVV10 (4 atoms): 370 s on 8 vCPUs (AMD EPYC).", "a crystal's one-shot HSE06 single point in VASP, after one in r²SCAN+rVV10 (16 atoms): 521 s on 16 vCPUs (AMD EPYC)."]}